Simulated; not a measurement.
{"material": "amorphous Si₆₈B₁₇Al₉Ba₆ oxynitride with 21% N", "nominal_atomic_percent": {"Al": 3.41, "B": 6.44, "Ba": 2.27, "N": 13.04, "O": 49.05, "Si": 25.78}, "how_its_cells_were_made": "The learned potential PET-MAD-S 1.6 cooled 6 melts of about 99 atoms (starting temperature 3800 to 4500 K) at 110 to 120 K/ps, with its pressure corrected to DFT's, to 45% of their starting temperature, and then to 300 K in a few ps. VASP, in r²SCAN+rVV10 without spin, then relaxed each glass's atoms and volume at 0 K. Springs kept the hot anions from pairing. So fast a quench leaves more disorder than a real glass has, and the composition may really crystallise or unmix.", "caution": "Some of these results are doubtful; see the notes after them.", "cells": 6, "density": {"method": "The volume that VASP's r²SCAN+rVV10 gave after the learned potential's quench.", "known_error": "It was 4% from the measured density (root mean square) in 45 oxide glasses and dense films.", "g_per_cm3": 2.6}, "thermal_conductivity": {"method": "Calculated by the harmonic theory of Allen and Feldman, in r²SCAN+rVV10 without spin, by our plane-wave PAW DFT code. That relaxed each cell's atoms again at its volume, to 0.003 eV/Å, and found its force constants by perturbation theory, at 500 eV and Γ. They were interpolated to 4×4×4 wavevectors, with the long-ranged forces of the Born charges. A mode's diffusivity sums its couplings to the others by the heat flux, and we gave that sum's delta function a Gaussian's standard deviation of 1.6 meV, which is four spacings of the lower half of the modes. The modes have Bose–Einstein statistics, and the structure is frozen at every temperature. Anharmonicity, the long free paths of sound waves, any electrons' heat and a film's interfaces are left out.", "known_error": "It usually reads low, and it failed its check on films. For about 55 bulk oxide glasses at room temperature, it gave a median 0.8 of the measured value, and 0.65 to 1.1 for eight in ten. About a quarter of those were measured as diffusivities, which we multiplied by our own heat capacities. For 19 oxide and nitride films the median was 0.8 too, but that range was 0.5 to 1.6, and it predicted the changes between one laboratory's films no better than assuming none. In–Zn and In–Ga–Zn oxides read 0.45 to 0.75, and no oxide of Hf or Zr could be checked. Other temperatures are nearly unchecked, and the cold values can be much lower still, as Si₃N₄'s was at 100 K.", "numerical_tests": "In tests on three to fourteen oxide cells each, other k-points, a higher cutoff or HSE06 moved the value at 300 K by under 2%. Twice the atoms moved Al₂O₃'s by 2%, and SiO₂'s by −1 ± 8%. VASP's force constants, with our own sum, agreed within 3% in two cells.", "at_300_k_w_per_m_k": 0.823, "its_standard_error_over_the_cells": 0.03, "by_cell_at_300_k_w_per_m_k": {"1": 0.789, "2": 0.81, "3": 0.857, "4": 0.891, "5": 0.882, "6": 0.709}, "thermal_diffusivity_at_300_k_mm2_per_s": 0.471, "by_temperature_w_per_m_k": {"100 K": 0.386, "150 K": 0.551, "200 K": 0.67, "250 K": 0.757, "300 K": 0.823, "400 K": 0.915, "500 K": 0.972, "600 K": 1.01}}, "minimum_thermal_conductivity": {"method": "Cahill and Pohl's formula, for comparison, with the speeds of sound from Voigt's averages of VASP's r²SCAN+rVV10 elastic constants. For those a learned potential proposed how the ions follow a strain.", "known_error": "For about 75 oxides and nitrides, the value at 300 K was a median 1.0 times the measured one, and 0.7 to 1.6 for eight in ten. Such cells' Young's moduli average about a fifth under the measured ones, so the speeds are probably a tenth low.", "longitudinal_and_transverse_speeds_km_per_s": [5.96, 3.44], "at_300_k_w_per_m_k": 1.1, "at_high_temperature_w_per_m_k": 1.2}, "thermodynamics": {"method": "Our harmonic sums over the same r²SCAN+rVV10 modes of our DFT code, at constant volume.", "known_error": "They weren't checked against measurements. They leave out anharmonicity, expansion, the glass transition and the configurational entropy.", "heat_capacity_j_per_g_k": {"100 K": 0.236, "150 K": 0.37, "200 K": 0.487, "250 K": 0.587, "300 K": 0.671, "400 K": 0.801, "500 K": 0.89, "600 K": 0.952}, "vibrational_entropy_at_300_k_j_per_k_and_mole_of_atoms": 13.9, "zero_point_energy_mev_per_atom": 106.0}, "vibrations": {"method": "Our sums over the same harmonic r²SCAN+rVV10 modes and Allen–Feldman diffusivities of our DFT code, with the cells pooled. A participation ratio is 1 where all atoms share a mode's energy equally.", "known_error": "They weren't checked against measurements. In four cells of various glasses, VASP's wavenumbers agreed within about 5 cm⁻¹ (root mean square). So small a cell describes the lowest band poorly, and overstates a localised mode's participation ratio.", "columns": ["per cent of the modes", "their mean diffusivity in mm²/s", "per cent of the conductivity at 300 K", "their mean participation ratio at Γ", "per cent of the infrared intensity at Γ, by the Born charges of every cell"], "by_wavenumber_per_cm": {"0 to 100": [6.1, 0.718, 15.7, 0.21, 0.3], "100 to 200": [11.2, 0.674, 26.1, 0.44, 0.5], "200 to 300": [11.2, 0.558, 20.2, 0.46, 0.9], "300 to 400": [12.1, 0.463, 16.2, 0.46, 3.7], "400 to 500": [10.7, 0.351, 9.5, 0.44, 7.0], "500 to 600": [6.5, 0.27, 3.7, 0.34, 3.5], "600 to 700": [7.0, 0.271, 3.2, 0.29, 4.8], "700 to 800": [7.3, 0.229, 2.3, 0.29, 5.7], "800 to 900": [5.7, 0.128, 0.8, 0.19, 9.3], "900 to 1000": [5.2, 0.134, 0.6, 0.13, 17.0], "1000 to 1100": [7.1, 0.209, 0.9, 0.18, 22.2], "1100 to 1200": [5.4, 0.242, 0.6, 0.16, 10.6], "1200 to 1300": [2.1, 0.142, 0.1, 0.08, 4.7], "1300 to 1400": [1.2, 0.079, 0.0, 0.04, 4.0], "1400 to 1500": [0.6, 0.066, 0.0, 0.03, 2.2], "1500 to 1600": [0.2, 0.063, 0.0, 0.02, 1.0], "1800 to 1900": [0.3, 0.026, 0.0, 0.02, 1.7], "1900 to 2000": [0.1, 0.03, 0.0, 0.02, 0.5], "2000 to 2100": [0.1, 0.021, 0.0, 0.02, 0.4]}}, "dielectric_response": {"method": "Perturbation theory in r²SCAN+rVV10 by our DFT code, on a shifted 2×2×2 mesh, with the ions' part from the harmonic modes at Γ. One soft mode can dominate that part in a cell, so these are medians over every cell.", "known_error": "These weren't themselves checked against measurements. In 356 oxide cells both constants were a median 2% above those of a method in VASP, whose static constant erred by about 25% against measured oxides. That one was 1.6 to 1.8 times too high for five of nine films with much La or Zr, and only 0.4 to 0.6 of the four highest measured constants, those of Nb₂O₅, SrTa₂O₆, LaLuO₃ and a bismuth borate.", "electronic_dielectric_constant": 2.54, "static_dielectric_constant": 5.42, "mean_born_charges_e": {"Al": 2.63, "B": 2.04, "Ba": 2.64, "N": -1.98, "O": -1.71, "Si": 3.18}}, "notes_on_the_results": {"caution": ["In these cells, as last relaxed in r²SCAN+rVV10 by our DFT code, boron has only two neighbours within 2 Å at 7 of 38 sites. The learned potential's fast quench often leaves such atoms, which a real glass needn't have. In r²SCAN+rVV10, cells with them typically have a harmonic mode at 1,800 to 2,100 cm⁻¹, which cells without them lack."]}, "run_times": ["r²SCAN+rVV10 relaxation, perturbation theory with a field and Allen–Feldman sums in our DFT code, 6 runs (98 to 100 atoms): 319 to 490 s each on 16 vCPUs (AMD EPYC)."]}